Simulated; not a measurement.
{"formula": "YNiP2", "space_group": "P4/nmm", "property": "optical response and colour of a metal", "method": {"name": "r²SCAN", "program": "dft", "known_error": "In our tests on 21 metals, its reflectance near 633 nm missed the measured one by 4 percentage points in the median, but by 19 to 28 in copper, TiN and AuAl₂, and in an earlier test by 38 in VN."}, "notes": ["The spectrum is that of independent particles, without local fields or spin–orbit coupling. The free electrons' damping isn't calculated, but taken as 0.1 eV. The transitions between bands are smeared by 0.1 eV, and their lifetimes, which would smooth peaks and dips, are left out.", "A reflectance is a flat surface's at normal incidence, and the colour is that of its mirror reflection in daylight. They and ε are means over polarisations. The film is free-standing and has that mean ε, and the sunlight is AM1.5G. The sphere is far smaller than the wavelength, and a value for a range is a mean over photon energy.", "The lowest plasmon is taken as the first energy at which ε₁ rises through zero with an ε₂ under 2, or under 5 if that zero is sharp. The strongest peak of energy loss can lie far higher. Over 8 eV ε₁ often grazes zero, so the plasmon can be many eV wide, and another zero could have counted. Its energy hasn't been tested against measurement."], "caution": "The crystal's structure or ground state is in some doubt; see the notes after the results.", "structure": {"origin_choice": 2, "cell": {"a": 3.729, "c": 9.454}, "sites": [["Y", "2c", 0.25, 0.25, 0.2671], ["Ni", "2a", 0.75, 0.25, 0], ["P", "2b", 0.75, 0.25, 0.5], ["P", "2c", 0.25, 0.25, 0.868]], "relaxed_in": "r²SCAN", "starting_structure": "a calculated one from the Alexandria database"}, "values": {"unscreened_plasma_energy_of_free_electrons_eV": 3.97, "least_unscreened_plasma_energy_over_polarisations_eV": 2.35, "polarisation_of_plasmon_and_onset": "across c", "lowest_plasmon_eV": 18.08, "interband_onset_eV": null, "reflectance_percent": {"450 nm": 45, "550 nm": 52, "633 nm": 48, "650 nm": 49}, "permittivity_at_633_nm": {"ε1": 0.02, "ε2": 13}, "interband_ε2": {"0.5 eV": 104, "0.75 eV": 67, "1 eV": 40, "1.25 eV": 21, "1.5 eV": 14, "2 eV": 14, "3 eV": 9.7, "5 eV": 7.5}, "colour_CIELAB": {"L*": 76, "a*": -3, "b*": 6, "C*": 6}, "sunlight_absorbed_by_an_opaque_piece_percent": 41, "daylight_through_a_10_nm_film_percent": 32, "width_of_hyperbolic_range_eV": 0.0, "absorption_of_a_small_sphere_in_water_um2_per_um3": {"400 to 700 nm": 19, "700 to 1350 nm": 5.6}, "mean_interband_ε2_from_800_to_2500_nm": 46}, "ground_state": {"method": "r²SCAN", "program": "dft", "energy_above_hull_meV_per_atom": 111, "magnetic_order": "none"}, "notes_on_the_results": {"notes": ["The free electrons' plasma energy is 3.97 eV (4.6 across c and 2.4 along c). The plasmon is given for light polarised across c, where the crystal conducts best. That polarisation's ε₁ first rises through zero at 4.87 eV, but with an ε₂ of 6.0 that is too damped to count as a plasmon. The lowest zero that is sharp, or has little loss, is the plasmon at 18.08 eV.", "Up to 8 eV, the mean ε₂ of the transitions between bands has a local peak of 15 at 2.1 eV. For light polarised across c, the ε₂ of the transitions between bands is already over 1 at 0.3 eV, the lowest energy that is looked at, so no onset is given. A clear window, in which it stays under 1 just above the plasmon, is looked for only where the plasmon lies under 5 eV.", "At 633 nm, by axis, ε is −3.1 + 14i across c and 6.2 + 12i along c. Depending on the polarisation, it reflects 53% across c and 39% along c, a contrast of 13 points by the unrounded values.", "The absorption of a small sphere of it in water has no strong, clear peak between 0.5 and 5 eV, but rises to 54 μm² per μm³ by 5 eV. The sphere's plasmon needs ε₁ near −3.5 and a small ε₂.", "From 1.06 eV to 4.86 eV, ε₁ is negative for one polarisation and positive for another, and that is the widest of several such stretches. But to count as hyperbolic it has to be larger in size than ε₂ in both, and no such range is 0.05 eV wide. Within that stretch it comes nearest at 1.81 eV, where ε is −8.0 + 12i across c and 6.2 + 10i along c.", "The remaining notes are on the crystal's structure and ground state.", "Another structure of this formula, one from Alexandria in space group I-4m2, lies 77 meV per atom below the crystal."]}, "run_times": {"this_property": ["r²SCAN single point with independent-particle optics (8 atoms, 432 k-points, 100 bands, k·p interpolation between the k-points): 82 s on 4 vCPUs (Intel Xeon)."]}}